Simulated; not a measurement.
{"step": "SiCl3CH2CHCH2* → SiCl2CH2CHCH2* + Cl*", "face": "CoSi₂(110)", "about": "Part of a network of reactions for the thermal atomic layer deposition of CoSi2 on itself. The slab was cut from the crystal at rev-vdW-DF2's lattice (a = 5.349 Å), and is 7.6 Å thick, with its lowest 60% of atoms held and Co and Si outermost. In rev-vdW-DF2 its surface energy is 16% above that of the lowest face that was tried, (111), at chemical potentials midway between those of the film's equilibria with its two neighbouring solids. In rev-vdW-DF2's tests of this slab with Cl, CO and an adatom, a finer k-mesh than the energies' moved an energy of adsorption by up to 0.03 eV (1.8%), a wider cell (where the site was the same) by 0.02 eV (1.3%), and more held layers by 0.03 eV (1.8%), where the percentages are of those energies' mean size.", "method": "Plane-wave PAW DFT in our DFT code. rev-vdW-DF2 made the structures and vibrations, from starts that learned potentials proposed, and r²SCAN+rVV10, optB88-vdW and RPBE are single points on those structures. optB88-vdW is close kin to rev-vdW-DF2, so their agreement shows little, and RPBE has no dispersion, so it binds large fragments too weakly. A star marks what is adsorbed. Each fragment is alone in its cell on a clean face, where a film that grows is crowded and rough. Energies are electronic, with no zero-point energy unless they say so. The slab is Co30Si60, with its lowest 54 atoms held, in a cell of 1.21 nm² by 27.5 Å, with a dipole correction. Its k-mesh is 2×2 shifted for structures and 3×3 shifted for energies, which are extrapolated from a Gaussian smearing of 0.2 eV. Each energy had a search for lower electronic states. rev-vdW-DF2's also tested for a magnet, and the other methods have spin only where it found one. Wavenumbers are with the slab held still, so by the reduced mass the stretch of a bond to one of its atoms is too low, by up to about half where that atom is much the lighter. Reactants and products are each at their lowest found, and apart, from runs that aren't among those timed here. For a metal complex that any cycle doses, a whole silane, H2, O2, O3 and N2O, that is only among the forms in which it lands from the gas. Free molecules and solids were relaxed in rev-vdW-DF2 too, in cells and meshes of their own, and each method has one cutoff for them and the slab. Atoms count as bonded within 1.22 times the sum of their covalent radii plus 0.1 Å, and hollows of different stacking aren't told apart.", "search": "The learned potential PET-MAD began 18 scans and 40 guesses with the bonds half made, and refined the lowest, which it also tried at 24 other places. Another learned potential climbed from 32 copies of the lowest tops. DFT tried 3 of the lowest paths, and a lower one may exist. Moves between sites and conformers are taken to be faster than the step. One calculator jumped between all these structures, which is the likely cause of any warning on its trajectory's energy.", "known_errors": ["Against 15 barriers of small molecules on Ru, Rh, Ir and NiAl, derived from measurements (three are those of functionals that match molecular beams, one of them RPBE), the mean absolute error was 0.41 eV (46% of the mean size) in rev-vdW-DF2, 0.50 (55%) in r²SCAN+rVV10, 0.35 (39%) in optB88-vdW and 0.16 (18%) in RPBE. On average rev-vdW-DF2 put the 7 from the gas 0.56 eV (77%) too low, the 5 splittings on the surface 0.29 eV (31%) too low and the 3 recombinations 0.28 eV (22%) too high. In rev-vdW-DF2, 29 differences between them of over 0.2 eV (0.87 on average) were 58% off, and 86% had the right sign. So rev-vdW-DF2 missed our pass mark (0.2 eV and 25%, with differences under 50% off and 85% right in sign). RPBE met it. Trends between faces are barely tested. No measured case had a halogen, a precursor or a large ligand, or was on Mo or a silicide.", "A random 162 steps were searched again on PET-MAD alone, about three times as hard and from another seed. In rev-vdW-DF2 its top was over 0.1 eV lower (about 14% of a typical barrier) in 24, and that much higher in 11. Only 10 of the lower ones were converged saddles that lead to the products, and those were at most 0.5 eV lower.", "As a test of the program alone, VASP made r²SCAN+rVV10 single points on the same structures for 1099 steps of smaller fragments without spin. Its barriers differed from our DFT code's by a mean 0.004 eV (0.6% of their mean size), and by at most 0.03."], "outcome": "The top is a saddle that was converged on DFT's forces, with a negative curvature along its mode. DFT relaxations from its two sides gave the structures before and after it. Those could stop at 0.05 eV/Å, so either may be a shelf and no true minimum.", "top_above_the_reactants_eV": {"rev-vdW-DF2": 0.55, "r²SCAN+rVV10": 0.63, "optB88-vdW": 0.58, "RPBE": 0.71, "range": "0.16 eV, 26% of their mean size (0.08 eV without RPBE)"}, "top_above_the_free_molecule_eV": {"rev-vdW-DF2": -0.84, "r²SCAN+rVV10": -0.99, "optB88-vdW": -0.9, "RPBE": 0.69, "range": "1.68 eV, 196% of their mean size (0.15 eV without RPBE)", "signs": "differ, but only by RPBE's"}, "reaction_energy_eV": {"rev-vdW-DF2": -0.99, "r²SCAN+rVV10": -1.07, "optB88-vdW": -0.9, "RPBE": -0.68, "range": "0.39 eV, 43% of their mean size (0.17 eV without RPBE)", "signs": "agree"}, "rates": {"about": "By transition-state theory, at kT/h over the highest in free energy of the top and the two sides, with no tunnelling, diffusion or count of equivalent paths. Where two fragments meet, a constant is per site, and is to be multiplied by both coverages. The adsorbate's atoms vibrate harmonically on a rigid slab, with imaginary modes and those under 50 cm⁻¹ raised to that, which understates the entropy of what is loosely bound.", "°C": [200, 300, 400], "forward": {"rev-vdW-DF2_zero_point_change_to_the_top_eV": -0.02, "rev-vdW-DF2_prefactor_over_the_top_at_300_°C_per_s": "1.4e+12", "log10_rate_constant_per_s": {"rev-vdW-DF2": [6.5, 7.5, 8.2], "r²SCAN+rVV10": [5.7, 6.8, 7.6], "optB88-vdW": [6.2, 7.2, 8.0], "RPBE": [4.8, 6.1, 7.0], "range": [1.7, 1.4, 1.2], "range_without_RPBE": [0.8, 0.7, 0.6]}}, "backward": {"rev-vdW-DF2_zero_point_change_to_the_top_eV": 0.0, "rev-vdW-DF2_prefactor_over_the_top_at_300_°C_per_s": "2.5e+12", "log10_rate_constant_per_s": {"rev-vdW-DF2": [-4.0, -1.1, 0.9], "r²SCAN+rVV10": [-5.7, -2.6, -0.3], "optB88-vdW": [-3.4, -0.6, 1.3], "RPBE": [-2.5, 0.1, 2.0], "range": [3.2, 2.7, 2.3], "range_without_RPBE": [2.3, 2.0, 1.6]}}, "from_the_gas": {"about": "Of an ideal gas that is trapped at every collision, and then either leaves or takes this step, on 15 sites a nm².", "collisions_per_site_and_s_at_10_Pa": [6100.0, 5500.0, 5100.0], "log10_chance_per_collision": {"rev-vdW-DF2": [0.0, -0.4, -1.1], "r²SCAN+rVV10": [0.0, 0.0, -0.3], "optB88-vdW": [0.0, -0.1, -0.7], "RPBE": [-14.9, -13.5, -12.5], "range": [14.9, 13.5, 12.2], "range_without_RPBE": [0.0, 0.4, 0.8]}}}, "in_rev-vdW-DF2": {"apart": {"SiCl3CH2CHCH2*": "C to 1 Si (×2); Cl to 1 Co", "SiCl2CH2CHCH2*": "C to 1 Si (×2); Si to 1 Co", "Cl*": "Cl to 1 Co and 1 Si"}, "along_the_path": {"before": {"eV_against_the_top_on_the_structures_mesh": -0.61, "parting_Si9–Cl10_Å": 2.09, "bonded": "C to 1 Si (×2)"}, "top": {"eV_against_the_top_on_the_structures_mesh": 0.0, "parting_Si9–Cl10_Å": 2.3, "bonded": "C to 1 Si (×2); Si to 1 Si; Cl to 1 Co"}, "after": {"eV_against_the_top_on_the_structures_mesh": -0.91, "parting_Si9–Cl10_Å": 3.75, "bonded": "C to 1 Si (×2); Si to 1 Si; Cl to 1 Co and 1 Si"}}, "at_the_top": {"bonds_to_the_slab_Å": {"C1–Si(s)": [1.93], "C4–Si(s)": [1.93], "Si9–Si(s)": [2.85], "Cl10–Co(s)": [2.31]}, "own_bonds_Å": {"C1–C4": 1.53, "C4–C6": 1.53, "C6–Si9": 1.9, "Si9–Cl10": 2.3, "Si9–Cl11": 2.1, "Si9–Cl12": 2.1}, "bader_charge_e": -1.41, "bader_charges_e": {"C1": -0.62, "C4": -0.57, "C6": -0.66, "Si9": 2.39, "Cl10": -0.62, "Cl11": -0.72, "Cl12": -0.73}, "work_function_eV": {"clean": 5.09, "with_it": 5.22}, "d_band_centre_of_the_bonded_atoms_when_clean_eV": -1.17, "largest_move_of_a_slab_atom_Å": 0.36, "wavenumbers_cm-1": "73i 53 59 76 85 115 146 157 199 229 251 257 328 365 454 463 470 551 679 698 754 943 993 1022 1045 1093 1163 1205 1276 1370 1377 2898 2900 2916 2952 2964", "structure_Å": "C1 0.00 0.00 1.74; H2 0.71 -0.28 2.54; H3 -0.28 1.06 1.90; C4 -1.25 -0.88 1.75; H5 -0.94 -1.92 1.93; C6 -2.30 -0.47 2.78; H7 -1.87 -0.51 3.80; H8 -2.64 0.56 2.60; Si9 -3.89 -1.51 2.91; Cl10 -3.25 -3.58 2.17; Cl11 -3.95 -2.29 4.86; Cl12 -5.59 -0.28 3.11; Si(s) 0.86 -0.08 0.02; Si(s) -1.98 -0.90 -0.05; Si(s) -4.33 -1.55 0.09; Co(s) -2.55 -3.32 -0.01"}}, "notes": ["SiCl3CH2CHCH2* is taken as it lands from the gas, with no full bond from its Si to the slab. A form with one may be much lower, and may be the one in which it lands on another face."], "run_times": ["a search for a fragment's poses with the learned potential PET-MAD (102 atoms): 1,841 s on 16 vCPUs (Intel Xeon).", "a search for a step's saddles with the learned potential PET-MAD (102 atoms): 2,175 s on 16 vCPUs (Intel Xeon).", "rev-vdW-DF2 search for a saddle and its ends in our DFT code, with the learned potential PET-MAD choosing the steps, 2 runs (102 atoms): 822 to 1,585 s each on 16 vCPUs (Intel Xeon).", "rev-vdW-DF2 relaxation of a slab in our DFT code (90 atoms): 25 s on 16 vCPUs (AMD EPYC).", "rev-vdW-DF2 single point on a slab in our DFT code, with a search for lower electronic states, 3 runs (90 to 102 atoms): 54 to 509 s each on 16 vCPUs (AMD EPYC, Intel Xeon).", "r²SCAN+rVV10 single point on a slab in our DFT code, with a search for lower electronic states, 2 runs (90 to 102 atoms): 238 to 262 s each on 16 vCPUs (AMD EPYC, Intel Xeon).", "optB88-vdW single point on a slab in our DFT code, with a search for lower electronic states, 2 runs (90 to 102 atoms): 86 to 88 s each on 16 vCPUs (AMD EPYC, Intel Xeon).", "RPBE single point on a slab in our DFT code, with a search for lower electronic states, 2 runs (90 to 102 atoms): 41 to 65 s each on 16 vCPUs (AMD EPYC).", "searches for saddles and their ends with a learned potential, and not DFT (102 atoms): 16 s on one shared H100.", "rev-vdW-DF2 force constants of an adsorbate by finite differences in our DFT code, 2 runs (102 atoms): 827 to 1,822 s each on 16 vCPUs (AMD EPYC, Intel Xeon)."]}